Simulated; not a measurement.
{"fragment": "Al(CH3CH(CH2)CH3)I", "formula": "AlC4H9I", "abbreviations": {"CH3CH(CH2)CH3": "isobutyl, C4H9"}, "face": "Al₃Ta(110)", "about": "Part of a network of reactions for the thermal atomic layer deposition of Al3Ta on itself. The slab was cut from the crystal at rev-vdW-DF2's lattice (a = 3.846, c = 8.550 Å), and is 8.1 Å thick, with its lowest 57% of atoms held and Al outermost. In rev-vdW-DF2 it had the lowest surface energy of 23 endings of 9 low-index faces that aren't polar, each in its smallest cell, at chemical potentials midway between those of the film's equilibria with its two neighbouring solids. In rev-vdW-DF2's tests of this slab with Cl, CO and an adatom, a finer k-mesh than the energies' moved an energy of adsorption by up to 0.01 eV (0.7%), a wider cell (where the site was the same) by 0.01 eV (0.6%), and more held layers by 0.04 eV (2.3%), where the percentages are of those energies' mean size.", "method": "Plane-wave PAW DFT. rev-vdW-DF2 made the structures and vibrations, from starts that learned potentials proposed, and r²SCAN+rVV10, optB88-vdW and RPBE are single points on those structures. optB88-vdW is close kin to rev-vdW-DF2, so their agreement shows little, and RPBE has no dispersion, so it binds large fragments too weakly. A star marks what is adsorbed. Each fragment is alone in its cell on a clean face, where a film that grows is crowded and rough. Energies are electronic, with no zero-point energy unless they say so. The slab is Al66Ta18, with its lowest 48 atoms held, in a cell of 1.40 nm² by 27.5 Å, with a dipole correction. Its k-mesh is 2×2 shifted for structures and 3×3 for energies, which are extrapolated from a Gaussian smearing of 0.2 eV. Each energy had a search for lower electronic states. rev-vdW-DF2's also tested for a magnet, and the other methods have spin only where it found one. Free molecules and solids were relaxed in rev-vdW-DF2 too, in cells and meshes of their own, and each method has one cutoff for them and the slab. Atoms count as bonded within 1.22 times the sum of their covalent radii plus 0.1 Å, and hollows of different stacking aren't told apart. Wavenumbers are with the slab held still, so by the reduced mass the stretch of a bond to one of its atoms is too low, by up to about half where that atom is much the lighter.", "search": "The learned potential PET-MAD relaxed 112 starts, which were made by docking it at random sites. It then tried 96 changes to the lowest. Another learned potential relaxed 144 more starts. DFT relaxed 5 of the proposed structures.", "known_errors": ["Against 9 binding energies of H, O and small molecules on Ru, Rh and Ir, derived from measurements, the mean absolute error was 0.33 eV (29% of the mean size) in rev-vdW-DF2, 0.49 (43%) in r²SCAN+rVV10, 0.33 (29%) in optB88-vdW and 0.29 (25%) in RPBE. In rev-vdW-DF2, all of them were too strong. RPBE's error is mostly that of NH₃ and two alkanes, which it binds too weakly or not at all. In rev-vdW-DF2, 7 differences between them of over 0.2 eV (0.61 on average) were 25% off, and 100% had the right sign. So rev-vdW-DF2 missed our pass mark (0.2 eV and 25%, with differences under 50% off and 85% right in sign). Trends between faces are barely tested. No measured case had a halogen, a precursor or a large ligand, or was on Mo or a compound.", "In all 26 whole reactions that were checked against tabulated enthalpies (of metal halides, carbonyls and RuO₄), all four methods put the way from the gaseous precursor to the film too far uphill, by a mean 1.6 to 1.9 eV a molecule (47% to 57% of the mean size). Their spread doesn't show this error, and how it's shared among the steps is unknown.", "A random 75 early fragments were searched again, about three times as hard and from another seed. In rev-vdW-DF2 that found a state over 0.1 eV lower (3% of a mean formation energy) in 6 of them, by at most 0.8 eV. The larger ones among them had had about 50 to 65 starts on PET-MAD, where later ones have 112."], "first_starts_that_became_something_else_on_PET-MAD": {"Al(CH3CH(CH2)CH3)* + I*": 3}, "formation_energy_eV": {"reaction": "Al(solid) + 4 CH4(g) + HI(g) → Al(CH3CH(CH2)CH3)I* + 4 H2(g)", "rev-vdW-DF2": 0.29, "r²SCAN+rVV10": 0.52, "optB88-vdW": 0.13, "RPBE": 1.75, "range": "1.62 eV, 241% of their mean size (0.39 eV without RPBE)", "signs": "agree"}, "in_rev-vdW-DF2": {"bonded": "Al to 4 Al and 1 Ta; I to 1 Al", "bonds_to_the_slab_Å": {"Al1–Ta(s)": [2.7], "Al1–Al(s)": [2.83, 2.96, 3.02, 3.14], "I15–Al(s)": [2.84]}, "own_bonds_Å": {"Al1–C2": 2.0, "C2–C5": 1.54, "C5–C7": 1.53, "C5–C11": 1.53, "Al1–I15": 2.75}, "bader_charge_e": -0.3, "bader_charges_e": {"Al1": 1.17, "C2": -0.68, "C5": 0.08, "C7": 0.02, "C11": 0.03, "I15": -0.73}, "work_function_eV": {"clean": 4.01, "with_it": 4.01}, "d_band_centre_of_the_bonded_atoms_when_clean_eV": 0.47, "largest_move_of_a_slab_atom_Å": 0.1, "wavenumbers_cm-1": "18 26 40 48 75 80 83 128 147 206 233 245 263 339 371 417 611 655 797 888 928 939 983 1040 1138 1153 1178 1274 1299 1347 1365 1383 1421 1433 1444 1446 2720 2885 2904 2926 2946 2966 2991 2993 3001", "poses_and_their_eV_above_it_on_the_structures_mesh": [["Al to 4 Al and 1 Ta; I to 1 Al", 0.0], ["Al to 4 Al and 1 Ta; I to 1 Al", 0.09]], "structure_Å": "Al1 0.00 0.00 1.46; C2 -1.18 -0.72 2.90; H3 -2.22 -0.55 2.57; H4 -1.05 -0.11 3.82; C5 -0.97 -2.20 3.24; H6 -1.02 -2.80 2.30; C7 0.41 -2.46 3.85; H8 0.56 -3.52 4.07; H9 0.53 -1.89 4.78; H10 1.22 -2.14 3.17; C11 -2.09 -2.74 4.14; H12 -2.10 -2.20 5.10; H13 -3.07 -2.61 3.67; H14 -1.95 -3.81 4.35; I15 1.80 1.54 2.86; Ta(s) 0.25 -0.07 -1.22; Al(s) -1.15 2.13 -0.02; Al(s) 1.64 -2.24 0.00; Al(s) 1.66 2.11 0.08; Al(s) -1.14 -2.27 -0.06"}, "run_times": ["a search for a fragment's poses with the learned potential PET-MAD (99 atoms): 795 s on 16 vCPUs (AMD EPYC).", "relaxations with a learned potential, and not DFT (99 atoms): 36 s on one shared H100.", "rev-vdW-DF2 relaxation of a slab, 6 runs (84 to 99 atoms): 35 to 570 s each on 16 vCPUs (AMD EPYC, Intel Xeon).", "rev-vdW-DF2 single point on a slab, with a search for lower electronic states, 3 runs (84 to 99 atoms): 17 to 244 s each on 16 vCPUs (AMD EPYC).", "r²SCAN+rVV10 single point on a slab, with a search for lower electronic states, 2 runs (84 to 99 atoms): 101 to 151 s each on 16 vCPUs (AMD EPYC).", "optB88-vdW single point on a slab, with a search for lower electronic states, 2 runs (84 to 99 atoms): 38 to 43 s each on 16 vCPUs (AMD EPYC).", "RPBE single point on a slab, with a search for lower electronic states, 2 runs (84 to 99 atoms): 43 to 44 s each on 16 vCPUs (AMD EPYC).", "rev-vdW-DF2 force constants of an adsorbate by finite differences in the DFT code, 3 runs (99 atoms): 504 to 2,876 s each on 16 vCPUs (AMD EPYC, Intel Xeon)."]}